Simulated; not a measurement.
{"fragment": "CHC(O)CCO", "formula": "C4HO2", "face": "Ir(211)", "about": "Part of a network of reactions for the thermal atomic layer deposition of Ir on itself. The slab was cut from the crystal at rev-vdW-DF2's lattice (a = 3.859 Å), and is 8.5 Å thick, with its lowest 50% of atoms held. It has (111) terraces three atoms wide, between (100) steps. In rev-vdW-DF2's tests of this slab with Cl, CO and an adatom, a finer k-mesh than the energies' moved an energy of adsorption by up to 0.008 eV (0.4%), a wider cell (where the site was the same) by 0.009 eV (0.5%), and more held layers by 0.02 eV (1.2%), where the percentages are of those energies' mean size.", "method": "Plane-wave PAW DFT. rev-vdW-DF2 made the structures and vibrations, from starts that learned potentials proposed, and r²SCAN+rVV10, optB88-vdW and RPBE are single points on those structures. optB88-vdW is close kin to rev-vdW-DF2, so their agreement shows little, and RPBE has no dispersion, so it binds large fragments too weakly. A star marks what is adsorbed. Each fragment is alone in its cell on a clean face, where a film that grows is crowded and rough. Energies are electronic, with no zero-point energy unless they say so. The slab is Ir72, with its lowest 36 atoms held, in a cell of 1.09 nm² by 25 Å, with a dipole correction. Its k-mesh is 2×2 shifted for structures and 3×3 shifted for energies, which are extrapolated from a Gaussian smearing of 0.2 eV. Each energy had a search for lower electronic states. rev-vdW-DF2's also tested for a magnet, and the other methods have spin only where it found one. Free molecules and solids were relaxed in rev-vdW-DF2 too, in cells and meshes of their own, and each method has one cutoff for them and the slab. Atoms count as bonded within 1.22 times the sum of their covalent radii plus 0.1 Å, and hollows of different stacking aren't told apart. Wavenumbers are with the slab held still, so by the reduced mass the stretch of a bond to one of its atoms is too low, by up to about half where that atom is much the lighter.", "search": "The learned potential PET-MAD relaxed 112 starts, which were made by docking it at random sites. It then tried 96 changes to the lowest. Another learned potential relaxed 144 more starts. DFT relaxed 5 of the proposed structures.", "known_errors": ["Against 9 binding energies of H, O and small molecules on Ru, Rh and Ir, derived from measurements, the mean absolute error was 0.33 eV (29% of the mean size) in rev-vdW-DF2, 0.49 (43%) in r²SCAN+rVV10, 0.33 (29%) in optB88-vdW and 0.29 (25%) in RPBE. In rev-vdW-DF2, all of them were too strong. RPBE's error is mostly that of NH₃ and two alkanes, which it binds too weakly or not at all. In rev-vdW-DF2, 7 differences between them of over 0.2 eV (0.61 on average) were 25% off, and 100% had the right sign. So rev-vdW-DF2 missed our pass mark (0.2 eV and 25%, with differences under 50% off and 85% right in sign). Trends between faces are barely tested. No measured case had a halogen, a precursor or a large ligand, or was on Mo or a compound.", "A random 75 early fragments were searched again, about three times as hard and from another seed. In rev-vdW-DF2 that found a state over 0.1 eV lower (3% of a mean formation energy) in 6 of them, by at most 0.8 eV. The larger ones among them had had about 50 to 65 starts on PET-MAD, where later ones have 112."], "first_starts_that_became_something_else_on_PET-MAD": {"CC(O)CCO* + H*": 1, "CHC(O)CC* + O*": 1, "cyclo[C(O)CC(O)CH]*": 1, "OCHCCCO*": 1, "others": 2}, "formation_energy_eV": {"reaction": "4 CH4(g) + 2 H2O(g) → CHC(O)CCO* + 9.5 H2(g)", "rev-vdW-DF2": 5.13, "r²SCAN+rVV10": 5.61, "optB88-vdW": 5.16, "RPBE": 6.85, "range": "1.72 eV, 30% of their mean size (0.48 eV without RPBE)", "signs": "agree"}, "in_rev-vdW-DF2": {"bonded": "C to 2 Ir (×2); C to 1 Ir", "bonds_to_the_slab_Å": {"C1–Ir(s)": [2.08, 2.1], "C5–Ir(s)": [2.05, 2.07], "C6–Ir(s)": [2.13]}, "own_bonds_Å": {"C1–H2": 1.1, "C1–C3": 1.52, "C3–O4": 1.22, "C3–C5": 1.51, "C5–C6": 1.49, "C6–O7": 1.21}, "bader_charge_e": -0.65, "bader_charges_e": {"C1": -0.26, "H2": 0.07, "C3": 0.99, "O4": -1.04, "C5": -0.24, "C6": 0.84, "O7": -1.0}, "work_function_eV": {"clean": 5.53, "with_it": 6.19}, "d_band_centre_of_the_bonded_atoms_when_clean_eV": -2.03, "largest_move_of_a_slab_atom_Å": 0.19, "wavenumbers_cm-1": "63 66 156 197 266 326 361 392 459 520 589 688 707 856 883 927 1055 1157 1640 1664 2981", "poses_and_their_eV_above_it_on_the_structures_mesh": [["C to 2 Ir (×2); C to 1 Ir", 0.0], ["C to 2 Ir (×2); C to 1 Ir; O to 1 Ir", 0.03], ["C to 2 Ir (×2); O to 1 Ir; C to 1 Ir", 0.05], ["C to 2 Ir (×3); O to 1 Ir", 0.28]], "structure_Å": "C1 0.00 0.00 0.86; H2 0.85 -0.24 1.52; C3 -0.89 1.04 1.54; O4 -0.68 1.38 2.69; C5 -2.05 1.53 0.71; C6 -3.29 2.15 1.27; O7 -3.56 2.58 2.36; Ir(s) 0.53 0.17 -1.17; Ir(s) -0.93 -1.66 0.01; Ir(s) -1.58 1.90 -1.27; Ir(s) -3.11 -0.05 -0.05; Ir(s) -5.02 1.86 0.06"}, "run_times": ["a search for a fragment's poses with the learned potential PET-MAD (79 atoms): 811 s on 16 vCPUs (AMD EPYC).", "relaxations with a learned potential, and not DFT (79 atoms): 24 s on one shared H100.", "rev-vdW-DF2 relaxation of a slab, 6 runs (72 to 79 atoms): 37 to 249 s each on 16 vCPUs (AMD EPYC, Intel Xeon).", "rev-vdW-DF2 single point on a slab, with a search for lower electronic states, 3 runs (72 to 79 atoms): 23 to 449 s each on 16 vCPUs (AMD EPYC, Intel Xeon).", "r²SCAN+rVV10 single point on a slab, with a search for lower electronic states, 2 runs (72 to 79 atoms): 120 to 250 s each on 16 vCPUs (AMD EPYC).", "optB88-vdW single point on a slab, with a search for lower electronic states, 2 runs (72 to 79 atoms): 48 to 132 s each on 16 vCPUs (AMD EPYC, Intel Xeon).", "RPBE single point on a slab, with a search for lower electronic states, 2 runs (72 to 79 atoms): 37 to 95 s each on 16 vCPUs (AMD EPYC, Intel Xeon).", "rev-vdW-DF2 force constants of an adsorbate by finite differences in the DFT code, 2 runs (79 atoms): 323 to 1,601 s each on 16 vCPUs (AMD EPYC, Intel Xeon)."]}